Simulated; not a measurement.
{"subject": "Diffusion of one Au adatom on Co(0001) under 1.5% of biaxial tension", "series": ["Adatoms on Co(0001) under 1.5% of biaxial tension, in which the adatom changes", "Au adatoms on Co(0001), under strain, in which the biaxial strain changes"], "substrate": "The cell has Co₆₄ and one adatom, in 10.21 × 10.21 Å at 60°, and is 22.0 Å high. It was cut from the hcp crystal (a = 2.516 Å in RPBE, and r²SCAN+rVV10's c/a of 1.626), with close-packed rows along x, and its lowest 32 atoms are held. In RPBE the slab's moments of over 0.3 μB are all parallel. The clean slab was relaxed in each semilocal method, also from one random shake, which found nothing lower by over 0.02 eV. No other reconstruction was tried, whatever the real face does.", "method": {"RPBE": "Plane-wave PAW in the DFT code, with a cutoff of 420 eV (the middle of a smooth one), 3 × 3 k-points centred on Γ, Gaussian smearing of 0.15 eV extrapolated to zero, and a dipole correction. Spin is collinear, with a free moment. Each site and saddle is converged to 0.03 eV/Å on DFT's own forces, and each saddle's DFT curvature along its path is negative or nearly zero, unless a doubt says otherwise. Forces had an SCF tolerance of 1e-6 eV an atom, which is looser than the default. Each energy had the default, and the program's search for lower electronic states. In a magnetic slab that search keeps the order of the slab's moments.", "r²SCAN+rVV10": "Converged in the same way at its own lattice constant (-2.1%), with a cutoff of 510 eV. Its points began at RPBE's, and it had no search of its own for other sites or paths.", "search": "The learned potential PET-OMat-S v1.0.0, corrected to this case's 9 RPBE points, proposed the structures. From 6 unlike places it found 2 sites and traced 2 paths between sites, and 4 exchanges with one surface atom, of which DFT followed the lowest if it came within about 0.6 eV of the hops. Every energy here is DFT's, but which sites a saddle joins, and the stability of each point in other directions, rest on that corrected potential. An exchange that DFT didn't follow can still end far below the adatom's lowest site.", "left_out": "The energies have no zero-point or thermal part, and no spin–orbit coupling. The cell is neutral, and the surface has no defects but those named."}, "known_errors": ["No measurement on a strained, capped, alloyed or partly covered metal was compared. Against 87 measured barriers on flat faces, mostly of metals, r²SCAN+rVV10's median error is 26% (0.08 eV), more often too high than too low, which misses our mark of 20%. Between cases that share an adatom or a substrate and differ by over 0.1 eV, it has the right order in 169 of 186 pairs, with a mean error of 47% of the mean difference. The measurements have errors too, and those of different laboratories sometimes differ severalfold. On the 67 that all three have, the median errors are 25% in r²SCAN+rVV10, 26% in PBEsol and 19% in RPBE.", "Against 26 measured adsorption energies of metal atoms, nearly all on metals, r²SCAN+rVV10's median error is 26% (0.53 eV; always guessing the measured median gives 15%), and it binds too strongly in 21. That misses our mark of 10%.", "A harder search from other starts, begun on another potential, was made for 24 random cases of this sort. It changed none of 31 barriers by over 0.03 eV, and 2 more had a value in only one of the searches. Rearranged structures are only met by chance, and it met one over 0.1 eV below the usual search's lowest in 1 of those cases. In one its lowest site was 1.6 eV (20%) higher.", "In 15 random cases on flat metals, two more layers with a finer k-mesh and more vacuum changed barriers by a mean of 0.01 eV (2% of their mean size) and at most 0.03 eV, and adsorption energies by a mean of 0.04 eV (1% or less of their mean size) and at most 0.14 eV. In 1 case the larger cell gave no barrier. In one more the two cells' lowest sites were unlike structures, 2.8 eV apart.", "In 11 random cases on flat metals, a wider cell changed barriers by a mean of 0.01 eV (3% of their mean size) and at most 0.07 eV, and adsorption energies by a mean of 0.04 eV (1% of their mean size) and at most 0.11 eV. In one more the two cells' lowest sites were unlike structures, 1.1 eV apart."], "meanings": "An adsorption energy is from the clean slab and the free atom, and is negative where the atom binds. A barrier for hopping is the highest saddle on the lowest route that was found from the adatom's lowest site to a copy of it, less that site's energy. A structure counts as rearranged, and not as a site, if an atom of the slab has left its place, or if the adatom lies over 2 Å below where it would touch the slab from above (by covalent radii).", "energies_eV": {"barrier for hopping, in the easiest direction": {"RPBE": 0.079, "r²SCAN+rVV10": 0.104}, "adsorption energy": {"RPBE": -2.615, "r²SCAN+rVV10": -3.62}}, "rates_per_second": {"about": "At 25, 100, 250 and 400 °C, for crossing one copy of that saddle from the site that its barrier counts from, by transition-state theory with no tunnelling or recrossing. Every method takes RPBE's prefactors, which treat the adatom alone, on a held slab, as a quantum harmonic oscillator. The prefactors haven't been checked against measurements, and an error of 0.1 eV in a barrier changes a rate 49-fold at 25 °C and 5.6-fold at 400 °C.", "hopping, in the easiest direction": {"prefactor": "9.7e11, 9.7e11, 9.7e11, 9.7e11 (from vibrations of 1.3, 1.3 and 3.2 THz at the site, and 1.6 and 3.2 THz across the saddle)", "RPBE": "4.5e10, 8.3e10, 1.7e11, 2.5e11", "r²SCAN+rVV10": "1.7e10, 3.8e10, 9.7e10, 1.6e11"}}, "routes_in_RPBE": {"barrier for hopping, in the easiest direction": "Routes of this height span the whole plane. On the corrected potential one of them has 2 moves, of 1.5 and 1.4 Å, and advances by (-1.3, -2.2) Å."}, "sites_and_saddles_in_RPBE": {"lowest site": {"place": "an hcp hollow (above an atom of the second layer)", "nearest_neighbours_A": "3 Co at 2.60", "height_over_the_clean_slab's_outermost_atom_A": 2.14, "most_displaced_atom_of_the_slab": "Co, by 0.04 Å", "adatom's_Bader_charge_e": -0.35, "adatom's_Hirshfeld_moment_muB_along_the_top_layer's": 0.11, "change_in_the_work_function_eV": -0.16, "atoms_around_the_adatom_A": "Au 0.00 0.00 0.00; Co 0.00 1.50 -2.12; Co -1.30 -0.75 -2.12; Co 1.30 -0.75 -2.12; Co -2.56 1.48 -2.13; Co 2.56 1.48 -2.13; Co 0.00 -2.96 -2.13; Co 0.00 0.00 -4.07"}, "saddle of the hop": {"energy_over_the_lowest_site_eV": 0.079, "place": "a bridge", "nearest_neighbours_A": "2 Co at 2.54, 1 Co at 2.97", "height_over_the_clean_slab's_outermost_atom_A": 2.15, "most_displaced_atom_of_the_slab": "Co, by 0.06 Å", "adatom's_Bader_charge_e": -0.34, "adatom's_Hirshfeld_moment_muB_along_the_top_layer's": 0.08, "change_in_the_work_function_eV": -0.15, "adatom's_rough_share_of_the_motion_along_the_path": 0.98, "atoms_around_the_adatom_A": "Au 0.00 0.00 0.00; Co -0.60 -1.18 -2.17; Co 0.72 1.12 -2.16; Co -1.82 1.06 -2.10; Co 1.95 -1.12 -2.10; Co -3.14 -1.14 -2.15; Co -0.58 3.30 -2.15; Co 0.70 -3.37 -2.15; Co 3.27 1.08 -2.15; Co 0.70 -0.40 -4.10"}, "other site 1": {"energy_over_the_lowest_site_eV": 0.033, "place": "an fcc hollow (above no atom of the second layer)", "nearest_neighbours_A": "1 Co at 2.59, 1 Co at 2.61, 1 Co at 2.62", "height_over_the_clean_slab's_outermost_atom_A": 2.16, "most_displaced_atom_of_the_slab": "Co, by 0.03 Å", "adatom's_Bader_charge_e": -0.35, "adatom's_Hirshfeld_moment_muB_along_the_top_layer's": 0.07, "change_in_the_work_function_eV": -0.15, "atoms_around_the_adatom_A": "Au 0.00 0.00 0.00; Co -0.02 -1.46 -2.14; Co 1.27 0.79 -2.14; Co -1.31 0.78 -2.13; Co 2.54 -1.44 -2.15; Co -2.57 -1.44 -2.15; Co -0.02 2.99 -2.15"}}, "clean_surface": {"work_function_eV": {"RPBE": 4.68, "r²SCAN+rVV10": 5.02}, "top_layer's_d_band_centre_from_the_Fermi_level_eV": {"RPBE": {"Co": -1.34}}, "largest_Hirshfeld_moment_of_an_atom_muB": {"RPBE": 1.81, "r²SCAN+rVV10": 1.88}}, "free_atom": {"moment_muB": {"RPBE": 1.0, "r²SCAN+rVV10": 1.0}}, "run_times": ["r²SCAN+rVV10 relaxation of a bulk metal in the DFT code (2 atoms): 14 s on 8 vCPUs (AMD EPYC).", "r²SCAN+rVV10 relaxation of a clean slab (64 atoms): 368 s on 16 vCPUs (AMD EPYC).", "RPBE relaxation of a bulk metal in the DFT code (2 atoms): 13 s on 8 vCPUs (AMD EPYC).", "RPBE relaxation of a clean slab, 2 runs (64 atoms): 44 to 625 s each on 16 vCPUs (AMD EPYC, Intel Xeon).", "search for sites and paths on the learned potential PET-OMat-S v1.0.0 (65 atoms): 82 s on 8 vCPUs (AMD EPYC).", "RPBE single points that steer the search in the DFT code, 3 runs (65 atoms): 14 to 15 s each on one H100.", "search for sites and paths on the learned potential PET-OMat-S v1.0.0, corrected to the DFT points so far, 3 runs (65 atoms): 52 to 148 s each on 8 vCPUs (AMD EPYC, Intel Xeon).", "RPBE points that settle a minimum, and its search for lower states, in the DFT code, 2 runs (65 atoms): 26 to 31 s each on one H100.", "RPBE points that settle a saddle, and its search for lower states, in the DFT code (65 atoms): 27 s on one H100.", "RPBE single point of a clean slab, with the search for lower states, in the DFT code (64 atoms): 212 s on 16 vCPUs (Intel Xeon).", "RPBE states of a free atom in the DFT code (1 atoms): 9 s on 8 vCPUs (AMD EPYC).", "RPBE single points for the adatom's vibrations in the DFT code, 2 runs (65 atoms): 24 to 25 s each on one H100.", "r²SCAN+rVV10 single point of a clean slab, with the search for lower states, in the DFT code (64 atoms): 313 s on 16 vCPUs (AMD EPYC).", "r²SCAN+rVV10 states of a free atom in the DFT code (1 atoms): 33 s on 8 vCPUs (AMD EPYC).", "r²SCAN+rVV10 points that settle a minimum, and its search for lower states, in the DFT code, 2 runs (65 atoms): 30 to 35 s each on one H100.", "r²SCAN+rVV10 points that settle a saddle, and its search for lower states, in the DFT code (65 atoms): 40 s on one H100."]}